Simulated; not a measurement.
{"formula": "Y2AgCuO4", "space_group": "P-6m2", "property": "Seebeck coefficient against doping and temperature", "of": {"carriers": "electrons"}, "method": {"name": "Boltzmann equation at a constant relaxation time, on HSE06's bands with spin–orbit coupling, as our own script fitted them to its levels and r²SCAN's", "program": "The DFT code and BoltzTraP2 26.3.1", "known_error": "In our only tests with gaps over 1 eV in r²SCAN, on three oxides and TiCoSb, whose gaps reach 2.2 eV, it fell short of all 14 measured coefficients, typically by a third. Our checks add no k-points between the lines that a note describes, so a value can occasionally be off by several times what they show, above all where many bands cross near an edge, as in a supercell."}, "notes": ["Each mass is that of one parabolic band with as many electrons and the same conductivity or Seebeck coefficient.", "The values without an axis are for grains of all orientations side by side.", "While one sign of carrier conducts, the coefficient depends on how the relaxation time changes with energy, and not on its length. The second set of values has scattering in proportion to the density of states, which in doped crystals missed measurements by more, nearly always falling short, and sometimes had the wrong sign.", "Doping only moves the Fermi level in the static crystal's bands, which is crude at 10²¹ per cm³. Phonon drag and polarons are left out, and whether the crystal can be so doped or so heated isn't calculated.", "The remaining notes are on the crystal's structure and ground state.", "r²SCAN binds monovalent Cu in oxides too weakly against divalent Cu and the metal, by about 0.1 eV for each Cu atom in our test against measurement. So it makes Cu₂O unstable against CuO and Cu, though the real one is stable.", "r²SCAN puts Cu's and Ag's filled d levels too high, so such a compound's gap is typically 0.8 to 1.5 eV too narrow, and can close."], "caution": "Some of these results are doubtful; see the notes after them.", "values": {"net_doping_per_cm3": [1e+18, 1e+19, 1e+20, 1e+21], "seebeck_coefficient_microvolt_per_K": {"300 K": [-487, -291, -119, -34], "600 K": [-588, -391, -205, -91], "900 K": [-676, -479, -288, -143]}, "seebeck_coefficient_with_scattering_by_density_of_states_microvolt_per_K": {"300 K": [-434, -239, -71, 50], "600 K": [-522, -324, -136, 15], "900 K": [-593, -395, -201, -40]}, "seebeck_coefficient_by_axis_microvolt_per_K": {"a": {"300 K": [-488, -292, -121, -57], "600 K": [-602, -406, -223, -125], "900 K": [-706, -509, -320, -179]}, "c": {"300 K": [-486, -290, -116, 4], "600 K": [-574, -376, -186, -31], "900 K": [-636, -438, -243, -68]}}, "conductivity_over_relaxation_time_1e18_per_ohm_m_s": {"300 K": [0.028, 0.28, 2.5, 11], "600 K": [0.021, 0.2, 1.9, 9.5], "900 K": [0.013, 0.13, 1.2, 7.9]}, "conductivity_over_relaxation_time_by_axis_1e18_per_ohm_m_s": {"a": {"300 K": [0.021, 0.21, 1.9, 10], "600 K": [0.016, 0.16, 1.5, 9.0], "900 K": [0.011, 0.11, 1.1, 8.0]}, "c": {"300 K": [0.042, 0.42, 3.8, 13], "600 K": [0.03, 0.3, 2.6, 10], "900 K": [0.017, 0.16, 1.5, 7.6]}}, "fermi_level_above_the_conduction_band_bottom_eV": {"300 K": [-0.08, -0.02, 0.07, 0.24], "600 K": [-0.23, -0.11, 0.02, 0.2], "900 K": [-0.43, -0.25, -0.06, 0.15]}, "conductivity_mass_in_electron_masses": {"300 K": [1.0, 1.0, 1.1, 2.6], "600 K": [1.4, 1.4, 1.5, 3.0], "900 K": [2.2, 2.2, 2.3, 3.6]}, "seebeck_mass_in_electron_masses": {"300 K": [0.95, 0.95, 0.96, 1.1], "600 K": [1.0, 1.0, 1.1, 1.6], "900 K": [1.4, 1.4, 1.4, 1.9]}, "highest_power_factor_over_relaxation_time_1e10_W_per_m_K2_s": {"300 K": 3.7, "600 K": 8.3, "900 K": 16}, "doping_at_that_power_factor_per_cm3": {"300 K": 7e+19, "600 K": 2e+20, "900 K": 1e+21}, "seebeck_coefficient_at_that_power_factor_microvolt_per_K": {"300 K": -146, "600 K": -156, "900 K": -143}, "gap_of_these_bands_eV": 3.39}, "structure": {"cell": {"a": 3.518, "c": 11.87}, "sites": [["Ag", "1a", 0, 0, 0], ["Y", "2h", "1/3", "2/3", 0.2607], ["Cu", "1f", "2/3", "1/3", 0.5], ["O", "2g", 0, 0, 0.1734], ["O", "2i", "2/3", "1/3", 0.3476]], "relaxed_in": "r²SCAN", "starting_structure": "a calculated one from the Open Quantum Materials Database"}, "ground_state": {"method": "r²SCAN", "program": "dft", "energy_above_hull_meV_per_atom": 76, "magnetic_order": "none"}, "notes_on_the_results": {"notes": ["The bands are r²SCAN's, corrected by a fit to HSE06's own levels at 54 k-points. Near the edges the fit misses a point that is left out of it by about 8 meV, on average.", "The bands have a gap of 3.39 eV, against a gap of 2.35 eV in r²SCAN with spin–orbit coupling.", "Within 0.3 eV of their bottom, the conduction bands have minima at Γ (one valley) and at M (3 valleys, 0.26 eV higher). Valleys with a barrier of under 15 meV between them count as one. Where two bands cross, the interpolation can make the crossing look like a valley.", "The sums count the calculated bands' states within 1.2 eV of the band edges, with BoltzTraP2's limit on the Fermi function's argument (fd._FD_XMAX) set to 60. For the second set, our script finds the mean squared velocity at each energy in bins of 0.005 meV, on up to eight randomly shifted k-meshes.", "BoltzTraP2 interpolated the bands from 297 k-points that symmetry leaves distinct, and misses further points near the edges by about 1 meV. The crystal's lattice planes lie up to 11.9 Å apart, so each k-point near a band edge was put on a line of 16 across the zone, at right angles to those planes. As a check, the sums were repeated with lines of half as many, and with a Fourier series that is smoother from one line to the next, each time with other random shifts. That changes the given tables of Seebeck coefficients and conductivities by 1% or less, with a coefficient's size taken as at least 86 μV/K and at most 500.", "The highest power factor is sought among the dopings of 10¹⁷ to 10²¹ per cm³ that give the coefficient the carriers' own sign, and leave the Fermi level within 0.5 eV of the gap. At 900 K it is still rising at one of those limits."]}, "run_times": {"this_property": ["r²SCAN+SOC single point with band energies, 3 runs (8 atoms, 98 k-points): from 17 s (bands at 70 k-points) to 18 s (bands at 48 k-points) on 16 vCPUs (Intel Xeon), summing to 52 s.", "r²SCAN+SOC single point with band energies (8 atoms, 98 k-points, bands at 10 k-points): 23 s on 4 vCPUs (Intel Xeon).", "Gaussian-process model of a hybrid's correction to the bands, 4 runs: 1 to 4 s each on 4 vCPUs (AMD EPYC), summing to 9 s.", "HSE06+SOC single point with band energies, 3 runs (8 atoms, 50 k-points, light settings): from 1.7 min (bands at 13 k-points) to 2.5 min (bands at 18 k-points) on 16 vCPUs (Intel Xeon), summing to 6.5 min.", "r²SCAN+SOC single point with band energies (8 atoms, 98 k-points, bands at 169 k-points): 25 s on 16 vCPUs (Intel Xeon).", "BoltzTraP2, band interpolation and Boltzmann transport, 3 runs (8 atoms, 12 bands): from 20 s (165 irreducible k-points) to 27 s (297 irreducible k-points) on 4 vCPUs (AMD EPYC), summing to 70 s.", "BoltzTraP2, band interpolation and search for valleys (8 atoms, 12 bands, 134 irreducible k-points): 2 s on 4 vCPUs (AMD EPYC).", "Together these used 2.2 vCPU-hours."]}}